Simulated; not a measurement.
{"formula": "SrZn2Sb2", "space_group": "P-3m1", "property": "point defect", "of": {"defect": "Al on Zn's site"}, "method": {"name": "r²SCAN+rVV10 supercell at one k-point, searched from several starting structures in PBEsol, corrected for its size, and set against HSE06's band edges", "program": "VASP 6.6.1, with our DFT code for the band edges and the permittivity, and pydefect 0.10.1 for the correction", "known_error": "Twenty donors' levels were 0.15 eV from measured ones on average, but the seven deeper than 0.1 eV were 0.4 off and the worst 1.4; formation energies were 0.5 eV off for Schottky and Frenkel pairs, nearly all in halides, and a like calculation of neutral oxygen vacancies was 0.8 eV off; those tests had no host whose gap r²SCAN closes."}, "notes": ["Charges from +1 to −1 were calculated, in a supercell of 50 atoms whose images lie 10.9 Å apart. There, at one mean-value k-point, away from Γ, VASP relaxed ten defect structures with PBEsol, and then, with r²SCAN+rVV10, the best at each charge that the defect held. A relaxation stops, often at its first step in the second functional, once it is predicted to gain under 4 meV more in the first or 8 meV in the second, and that gain is counted. One that runs out of steps may have up to 50 meV left. The size correction (after Kumagai and Oba) uses a static permittivity of 18 to 21 by axis, from our DFT code's perturbation theory with r²SCAN. That functional gives this crystal next to no gap, so the permittivity is a rough one, from a coarse k-mesh that avoids the points of high symmetry."], "caution": "Some of these results are doubtful; see the notes after them.", "structure": {"cell": {"a": 4.486, "c": 7.684}, "sites": [["Sr", "1a", 0, 0, 0], ["Zn", "2d", "1/3", "2/3", 0.3669], ["Sb", "2d", "1/3", "2/3", 0.729]], "relaxed_in": "r²SCAN+rVV10", "starting_structure": "a measured one from the Crystallography Open Database"}, "values": {"host_band_gap_eV": 0.38, "stable_charges": [1, 0], "transition_levels": [{"charges": "+1/0", "above_valence_band_eV": 0.37, "below_conduction_band_eV": 0.01, "kind": "shallow donor"}], "formation_energy_with_fermi_level_at_valence_band_top_eV": {"+1": 0.17, "0": 0.54}, "formation_energy_with_fermi_level_in_mid_gap_eV": 0.36, "growth_for_these_energies": {"favours_the_defect": "most", "chemical_potentials_from_elements_at_0_K_eV": {"Al": -0.15, "Zn": -0.06}, "in_equilibrium_with": ["solid Sr₄Zn₅₁ from the Materials Project", "solid AlSb from the Materials Project", "solid Sr₂ZnSb₂ (structure by analogy)"]}}, "ground_state": {"method": "r²SCAN+rVV10", "program": "our DFT code", "energy_above_hull_meV_per_atom": 0, "magnetic_order": "none"}, "notes_on_the_results": {"notes": ["Aligned by the mean electrostatic potential, HSE06's valence-band top lies 0.15 eV below r²SCAN+rVV10's, and its conduction-band bottom 0.25 eV above r²SCAN+rVV10's, whose bands overlap by 0.02 eV with the supercell's settings. Since its bands meet or nearly do, r²SCAN+rVV10's edges needn't be the same states as HSE06's, so whatever rests on them is rough. Spin–orbit coupling is left out, and may narrow that gap by up to a few tenths of an eV. Unless it is said below, a deep level stays put while those edges move, so its depth changes by that edge's shift.", "The level (+1/0) is shallow: no deeper state of its electron was found by a search that began in PBEsol, and a hydrogen-like model with a calculated band mass of 0.13 free-electron masses binds it by under 0.01 eV.", "At a charge of +1, it has 4 Sb at 2.71 Å, where Zn had 4 Sb at 2.69 to 2.78 Å.", "At a charge of −1 the extra electrons spread widely from each of the search's usual starting structures that settled in PBEsol, whose conduction band lies too low. So four distorted starting structures were relaxed again at a k-point where that band lies 0.62 eV higher. None gave a settled structure with those electrons localised in the gap. A DX centre isn't ruled out.", "With so narrow a gap in r²SCAN the bands are far from parabolic, so the band mass is rough, and so is a shallow level's depth. Only the nearest neighbours are listed, so longer bonds may be left out.", "The remaining notes are on the crystal's structure and ground state.", "Learned potentials relaxed some other structures of this formula and put them higher, and DFT didn't calculate them, so one may still be lower.", "The ground state's bands, in r²SCAN+rVV10, touch or overlap only slightly, and that functional can close a real gap."]}, "run_times": {"this_property": ["Our DFT code, r²SCAN single point, 2 runs (5 atoms): 6 s (75 k-points) and 9 s (847 k-points) on 4 vCPUs (AMD EPYC).", "Our DFT code, r²SCAN single point with band energies, 2 runs (5 atoms, 375 k-points): 7 s (bands at 9 k-points) and 15 s (bands at 203 k-points) on 4 vCPUs (AMD EPYC).", "Our DFT code, r²SCAN single point with band energies (5 atoms, 375 k-points, bands at 679 k-points): 8 s on 16 vCPUs (AMD EPYC).", "Our DFT code, HSE06 single point with band energies, 4 runs (5 atoms, 144 k-points): from 32 s (bands at 1 k-point) to 52 s (bands at 4 k-points) on 16 vCPUs (AMD EPYC), summing to 3.0 min.", "Our DFT code, r²SCAN single point with band energies (5 atoms, 196 k-points, bands at 4 k-points): 6 s on 4 vCPUs (AMD EPYC).", "Our DFT code, r²SCAN DFPT permittivity and Born charges with their ground state (5 atoms, 75 k-points): 2.4 min on 4 vCPUs (AMD EPYC).", "Our DFT code, r²SCAN DFPT Γ-point phonons with their ground state (5 atoms, 75 k-points): 4.7 min on 4 vCPUs (AMD EPYC).", "pydefect, finite-size charge corrections, 9 runs: 2 s each on 4 vCPUs (AMD EPYC), summing to 18 s.", "Its runs, timed or not, include those on the perfect crystal, and any on an element, but not those behind its hull of competing phases."]}}